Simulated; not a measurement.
{"material": "amorphous Al₇₃B₁₅Ca₁₂ oxide", "family": "silicate glasses and oxynitrides", "design": {"base": "Al", "second": "B", "second_percent": 15, "third": "Ca", "third_percent": 12, "fourth": null, "fourth_percent": 0, "nitrogen": 0}, "nominal_atomic_percent": {"Al": 29.92, "B": 6.15, "Ca": 4.92, "O": 59.02}, "method": "One cell of this glass, which learned potentials quenched from the melt and DFT then relaxed. One cell's values scatter about the glass's. Springs kept the hot anions from pairing. So fast a quench leaves more disorder than a real glass has, and the composition may really crystallise or unmix. VASP then calculated the cells in r²SCAN+rVV10 at one k-point, without spin. A cell counts as relaxed if no force is over 0.15 eV/Å. A learned potential proposes how the ions follow a strain or a field, and directions in which it slides are pinned. That can leave one cell's modulus a fifth too high. The moduli are Voigt's averages, an upper bound. Neighbours are counted within 1.32 times the cation's usual distance to its three nearest anions, and their means are over the cations. The mean bond length averages each kind of bond's median. The formation energy is from the elements' crystals and molecules, whose runs had their own cutoff and k-meshes, with no correction. The electrons' responses are plain r²SCAN's. The spectrum is of independent electrons on a finer mesh, with the empty bands raised by HSE06's shift. Tauc's line is fitted where α is 30,000 to 200,000 per cm, and no gap is given where it ends well below the cells' lowest transitions. The index is at 633 nm, from ε∞ in a finite field, with that spectrum's dispersion.", "check_against_measurements": {"summary": "Against measurements on dense films and bulk glasses of oxides and oxynitrides, this method's mean error, and its root-mean-square error in a change, were: density 1% low and 5% (45 cases); Young's modulus 18% low and 21% (29 cases); index 1% high and 3% (34 cases); dielectric constant κ 3% low and 37% (76 cases); Tauc gap 13% low and 23% (31 cases, and 1 with no value). Over amorphous materials of all sorts, they were 1% high and 2% for 50 bond lengths, and 1% high and 13% for 53 coordination numbers. No formation energy or thermal conductivity was compared.", "properties": {"density": {"bar": "met", "least_change_taken_as_resolved": "12%"}, "Young's modulus": {"bar": "missed, with an error in a change of 21% (23% among films), against a bar of 11% and 64% for predicting no change", "least_change_taken_as_resolved": "26%"}, "refractive index": {"bar": "missed, with an error in a change of 4.1% among films, against a bar of 3.5% and 19% for predicting no change", "least_change_taken_as_resolved": "7%"}, "dielectric constant κ": {"bar": "missed, with an error in a change of 37% (45% among films), against a bar of 15% and 90% for predicting no change", "least_change_taken_as_resolved": "45%"}, "Tauc gap": {"bar": "missed, with an error in a change of 23%, against a bar of 9% and 39% for predicting no change", "least_change_taken_as_resolved": "26%"}, "mean bond length": {"bar": "missed, with an error in a change of 2.7% among films, against a bar of 2% and 22% for predicting no change", "least_change_taken_as_resolved": "4%"}, "mean coordination number": {"bar": "missed, with an error in a change of 13% (15% among films), against a bar of 10% and 69% for predicting no change", "least_change_taken_as_resolved": "17%"}}}, "atoms_in_the_cell": {"Al": 30, "B": 6, "Ca": 5, "O": 59}, "density_g_per_cm3": 2.996, "youngs_modulus_gpa": 140.787, "mean_coordination": 4.512, "mean_bond_length_angstrom": 1.862, "formation_energy_ev_per_atom": -3.137, "static_dielectric_constant": 8.356, "refractive_index": 1.662, "tauc_gap_ev": 5.83, "bulk_modulus_gpa": 92.32, "shear_modulus_gpa": 56.503, "electronic_dielectric_constant": 2.723, "hse06_gap_between_levels_at_gamma_ev": 5.39, "failures": [], "structure_from_the_learned_potential": {"cubic_cell_side_angstrom": 10.391, "positions_angstrom": {"Al": [[6.02, 5.117, 2.155], [8.448, 8.678, 8.621], [7.729, 0.265, 6.026], [9.267, 8.526, 1.142], [9.547, 1.839, 4.586], [3.952, 0.818, 9.806], [5.586, 5.903, 9.702], [3.132, 5.391, 8.918], [5.743, 2.329, 1.329], [2.986, 6.675, 2.56], [0.856, 6.163, 10.371], [5.803, 5.021, 7.123], [9.717, 8.822, 4.27], [6.535, 7.884, 0.854], [9.993, 0.654, 2.293], [9.009, 0.8, 9.766], [6.02, 1.686, 8.346], [1.818, 9.334, 2.385], [8.7, 5.531, 8.462], [3.034, 3.706, 0.63], [3.411, 8.414, 10.251], [1.283, 1.86, 0.563], [3.523, 8.636, 4.718], [3.089, 0.12, 7.391], [8.649, 5.689, 3.873], [6.719, 8.708, 3.472], [6.435, 2.504, 5.289], [8.188, 7.727, 6.185], [1.21, 3.134, 3.483], [5.679, 6.353, 4.748]], "B": [[3.644, 3.104, 7.453], [0.521, 5.498, 2.657], [8.409, 4.2, 6.105], [4.117, 3.011, 3.404], [0.063, 10.278, 6.513], [5.179, 10.12, 1.675]], "Ca": [[0.962, 8.529, 8.36], [0.751, 2.592, 7.388], [2.619, 5.087, 5.335], [9.014, 3.749, 0.92], [5.298, 8.346, 7.576]], "O": [[10.217, 8.99, 6.049], [7.638, 1.506, 9.03], [3.048, 1.919, 7.181], [2.749, 2.098, 10.062], [6.901, 5.803, 3.57], [5.596, 8.857, 2.066], [5.319, 1.972, 10.069], [2.941, 3.207, 4.015], [4.205, 3.037, 1.977], [2.828, 9.813, 3.686], [0.642, 2.6, 5.116], [9.715, 5.317, 9.834], [1.85, 4.66, 9.958], [6.842, 3.624, 1.658], [0.063, 7.785, 0.054], [6.523, 6.133, 0.823], [9.569, 5.535, 2.367], [2.383, 7.013, 9.381], [5.281, 2.821, 4.062], [8.836, 4.241, 4.824], [7.787, 8.409, 10.169], [5.315, 8.103, 4.474], [2.796, 8.104, 1.505], [8.99, 7.189, 7.782], [8.986, 10.385, 1.035], [5.106, 7.786, 9.981], [7.808, 1.616, 4.662], [5.0, 3.272, 7.675], [1.221, 0.407, 1.548], [4.773, 5.206, 5.632], [1.448, 5.997, 1.773], [7.88, 8.097, 2.266], [9.225, 4.408, 7.176], [1.612, 3.186, 1.691], [0.139, 8.598, 2.642], [6.362, 1.266, 6.571], [3.512, 9.09, 6.415], [5.886, 0.766, 2.126], [1.25, 0.208, 7.081], [4.457, 5.751, 2.699], [2.772, 4.212, 7.515], [7.483, 9.166, 7.204], [4.283, 4.811, 10.274], [6.939, 5.307, 8.638], [7.052, 3.896, 6.271], [2.723, 7.128, 4.24], [9.649, 9.883, 8.802], [10.208, 2.066, 10.047], [4.171, 10.107, 0.761], [7.807, 9.243, 4.77], [4.637, 6.076, 8.114], [9.942, 0.18, 3.955], [0.954, 4.912, 3.783], [6.741, 6.684, 6.218], [2.75, 9.737, 9.153], [4.773, 0.313, 8.29], [9.143, 7.123, 4.758], [9.906, 2.368, 2.791], [9.436, 0.844, 6.41]]}}, "structure_relaxed_by_dft": {"cubic_cell_side_angstrom": 10.381, "positions_angstrom": {"Al": [[6.012, 5.106, 2.156], [8.446, 8.665, 8.611], [7.714, 0.266, 6.023], [9.264, 8.509, 1.138], [9.545, 1.82, 4.594], [3.946, 0.818, 9.797], [5.576, 5.906, 9.689], [3.125, 5.393, 8.901], [5.74, 2.325, 1.328], [2.983, 6.668, 2.56], [0.855, 6.161, 10.36], [5.8, 5.022, 7.112], [9.717, 8.804, 4.271], [6.538, 7.877, 0.855], [9.977, 0.651, 2.291], [9.001, 0.796, 9.748], [6.011, 1.684, 8.333], [1.82, 9.325, 2.381], [8.69, 5.528, 8.471], [3.024, 3.712, 0.623], [3.412, 8.412, 10.241], [1.284, 1.859, 0.561], [3.523, 8.638, 4.713], [3.082, 0.13, 7.38], [8.638, 5.691, 3.864], [6.715, 8.697, 3.473], [6.423, 2.501, 5.282], [8.164, 7.709, 6.178], [1.208, 3.122, 3.483], [5.655, 6.337, 4.733]], "B": [[3.646, 3.106, 7.441], [0.525, 5.496, 2.649], [8.401, 4.197, 6.111], [4.112, 3.002, 3.394], [0.069, 10.273, 6.516], [5.166, 10.106, 1.679]], "Ca": [[0.97, 8.525, 8.354], [0.754, 2.598, 7.397], [2.617, 5.073, 5.324], [9.009, 3.744, 0.923], [5.287, 8.347, 7.567]], "O": [[10.233, 8.984, 6.04], [7.633, 1.495, 8.998], [3.047, 1.923, 7.156], [2.75, 2.102, 10.051], [6.891, 5.797, 3.567], [5.595, 8.842, 2.067], [5.325, 1.959, 10.06], [2.935, 3.179, 4.01], [4.202, 3.043, 1.962], [2.845, 9.815, 3.67], [0.641, 2.598, 5.119], [9.698, 5.317, 9.846], [1.842, 4.661, 9.938], [6.841, 3.62, 1.654], [0.07, 7.783, 0.047], [6.507, 6.126, 0.826], [9.559, 5.533, 2.362], [2.389, 7.016, 9.369], [5.283, 2.826, 4.049], [8.844, 4.266, 4.837], [7.789, 8.396, 10.158], [5.306, 8.095, 4.473], [2.797, 8.094, 1.504], [8.978, 7.174, 7.768], [8.982, 10.372, 1.025], [5.105, 7.782, 9.973], [7.805, 1.624, 4.666], [5.001, 3.273, 7.68], [1.217, 0.409, 1.551], [4.761, 5.186, 5.625], [1.456, 5.995, 1.763], [7.879, 8.084, 2.265], [9.204, 4.383, 7.202], [1.607, 3.188, 1.688], [0.147, 8.583, 2.64], [6.336, 1.255, 6.556], [3.501, 9.086, 6.408], [5.866, 0.768, 2.137], [1.249, 0.223, 7.095], [4.452, 5.742, 2.719], [2.767, 4.214, 7.505], [7.479, 9.153, 7.196], [4.273, 4.812, 10.262], [6.929, 5.309, 8.633], [7.041, 3.888, 6.266], [2.713, 7.131, 4.239], [9.643, 9.877, 8.781], [10.199, 2.062, 10.034], [4.162, 10.092, 0.758], [7.802, 9.231, 4.77], [4.631, 6.075, 8.102], [9.927, 0.171, 3.947], [0.965, 4.904, 3.772], [6.722, 6.661, 6.208], [2.743, 9.736, 9.148], [4.761, 0.316, 8.277], [9.137, 7.116, 4.76], [9.9, 2.364, 2.793], [9.426, 0.843, 6.399]]}}, "run_times": ["melt and quench on the learned potential PET-MAD-S 1.6 (with VASP's single points, to correct its pressure), 6 runs (98 to 100 atoms): 6,062 to 6,881 s each on 4 vCPUs (AMD EPYC).", "r²SCAN+rVV10 relaxation in VASP, 6 runs (98 to 100 atoms): 264 to 755 s each on 16 vCPUs (AMD EPYC, Intel Xeon).", "r²SCAN response to a field in VASP, 4 runs (100 atoms): 774 to 1,437 s each on 16 vCPUs (AMD EPYC).", "r²SCAN+rVV10 force constants in VASP, 4 runs (100 atoms): 456 to 1,082 s each on 16 vCPUs (AMD EPYC, Intel Xeon).", "r²SCAN+rVV10 elastic constants in VASP, 6 runs (98 to 100 atoms): 641 to 942 s each on 16 vCPUs (AMD EPYC, Intel Xeon).", "HSE06 levels in VASP, 4 runs (100 atoms): 110 to 175 s each on 16 vCPUs (AMD EPYC, Intel Xeon).", "r²SCAN optical spectrum in VASP, 4 runs (100 atoms): 367 to 628 s each on 16 vCPUs (AMD EPYC, Intel Xeon)."]}